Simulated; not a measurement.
{"formula": "Al7BN8", "space_group": "Cm", "property": "a dopant's or impurity's charge states, levels and formation energy", "of": {"defect": "Sb on B's site"}, "series": ["Guests on B's site in Al7BN8 (Cm)", "Sb on B's site in different crystals"], "results": {"r²SCAN": {"method": {"name": "r²SCAN supercell at one k-point, searched from several starting structures in PBEsol, corrected for its size, and set against HSE06's band edges, with the energies of the states that are stable or nearly so from a larger supercell of 240 atoms", "program": "VASP 6.6.1 for the supercells and the alignment of the band edges, and our DFT code for the host's permittivities, gap in HSE06 and competing phases, with our own scripts for the search, the relaxations and the size correction", "known_error": "As it's run here, against 16 measured levels of s and p elements on a site (12 in Si or Ge), this method was 0.09 eV off on average, or 7% of the gap (34% at worst), where guessing mid-gap is 31% off. That passed our mark. It gave no value for 2 more. The tests of the method as it's run here weren't blind: the calculation, and our rules for which values count, were refined after results on those cases had been seen, though nothing was fitted to them. Formation energies were checked only for 8 interstitial 3d metals in Si, and were 0.43 eV (16%) from measured ones on average, and mostly too low.", "formation_energies": "They are VASP's, all lowered by 0.02 eV, which is our DFT code's difference from it on single points at a charge of +2, each with its own elements. That is because VASP's PAW files here are lighter. At a charge of −4 the shifted energy still lies about 0.14 eV above our DFT code's."}, "values": {"host_band_gap_in_HSE06_eV": 5.08, "stable_charges": [2, 1, 0, -2, -4], "further_charges_may_be_stable": true, "transition_levels": [{"charges": "+2/+1", "above_valence_band_eV": 2.69, "below_conduction_band_eV": 2.4}, {"charges": "+1/0", "above_valence_band_eV": 2.74, "below_conduction_band_eV": 2.34}, {"charges": "0/-2", "above_valence_band_eV": 4.17, "below_conduction_band_eV": 0.92}, {"charges": "-2/-4", "above_valence_band_eV": 4.6, "below_conduction_band_eV": 0.48}], "formation_energy_with_fermi_level_at_valence_band_top_eV": {"+2": -3.34, "+1": -0.65, "0": 2.09, "-1": 6.4, "-2": 10.43, "-3": 15.21, "-4": 19.63}, "formation_energy_with_fermi_level_in_mid_gap_eV": 1.75, "growth_for_these_energies": {"favours_the_defect": "most", "chemical_potentials_from_elements_at_0_K_eV": {"Sb": 0.0, "B": -1.72}, "in_equilibrium_with": ["the phases into which the crystal would decompose, in its place", "N₂ gas at 1000 K and 1 bar", "elemental Sb", "solid BN from the Materials Project"]}, "unpaired_electrons": {"+2": 0, "+1": 1, "0": 0, "-2": 0, "-4": 0}}, "bader_charges": {"method": "Bader's partition of r²SCAN's density in our DFT code, on VASP's structures and spins, in units of e. They are usually much smaller than formal charges.", "by_the_cell's_charge": {"+2": {"guest": 2.41, "atom_that_it_replaces": 2.16, "nearest_neighbours": [{"element": "N", "count": 4, "mean_charge": -2.11, "in_the_perfect_crystal": -2.41}]}, "+1": {"guest": 1.91, "atom_that_it_replaces": 2.16, "nearest_neighbours": [{"element": "N", "count": 4, "mean_charge": -2.17, "in_the_perfect_crystal": -2.41}]}, "0": {"guest": 1.52, "atom_that_it_replaces": 2.16, "nearest_neighbours": [{"element": "N", "count": 3, "mean_charge": -2.22, "in_the_perfect_crystal": -2.41}]}, "−2": {"guest": 0.35, "atom_that_it_replaces": 2.16, "nearest_neighbours": [{"element": "N", "count": 2, "mean_charge": -2.26, "in_the_perfect_crystal": -2.41}]}, "−4": {"guest": -0.75, "atom_that_it_replaces": 2.16, "nearest_neighbours": [{"element": "N", "count": 1, "mean_charge": -2.3, "in_the_perfect_crystal": -2.43}]}}}, "second_code": {"method": "Our DFT code repeated the stable states in r²SCAN as single points on VASP's structures and spins, with its own PAW files and its own energies of the elements. It then searched each for a lower electronic state, with the spin free and the atoms held. The structures, the band edges, any change in a larger supercell and any hydrogen-like estimate are taken from the first calculation, so those aren't checked.", "levels_above_valence_band": {"(+2/+1)": {"VASP_eV": 2.69, "dft_eV": 2.73, "difference_as_percent_of_the_gap": 0.8}, "(+1/0)": {"VASP_eV": 2.74, "dft_eV": 2.71, "difference_as_percent_of_the_gap": -0.6}, "(0/−2)": {"VASP_eV": 4.17, "dft_eV": 4.14, "difference_as_percent_of_the_gap": -0.6}, "(−2/−4)": {"VASP_eV": 4.6, "dft_eV": 4.55, "difference_as_percent_of_the_gap": -0.9}}, "formation_energy_from_the_elements_in_mid_gap": {"VASP_eV": 3.48, "dft_eV": 3.46, "difference_as_percent": -0.5}, "search_by_charge": {"+2": "It found no state more than 0.05 eV lower.", "+1": "It found no state more than 0.05 eV lower.", "0": "It found no state more than 0.05 eV lower.", "−2": "It found no state more than 0.05 eV lower.", "−4": "It found no state more than 0.05 eV lower."}}, "g0w0": {"method": "Our DFT code ran G₀W₀ from r²SCAN, without spin–orbit coupling, on the host's own cell, with a k-mesh of 3×3×3, and on the defect's closed shells, with the supercell's 96 sites and one k-point. A closed shell's quasiparticle gives the level with the atoms held, and our own code corrects that for the cell's size, taking its charge as a point. VASP's energy of the relaxation that follows is added where an electron leaves, and subtracted where one arrives. A level that takes several electrons at once is the mean of its steps. These levels weren't converged in the cell's size or checked against measurements, and a d or f level can depend strongly on the functional from which G₀W₀ starts.", "host's_gap_eV": 5.84, "levels": {"(+2/+1)": {"r²SCAN's_level_as_percent_of_HSE06's_gap": 53, "G₀W₀'s_level_above_its_valence_band_eV": 3.02, "as_percent_of_its_gap": 52, "steps": [{"from_charge": 2, "to_charge": 1, "G₀W₀'s_level_with_the_atoms_held_eV": 4.04, "r²SCAN's_relaxation_energy_eV": 1.0, "change_in_a_larger_supercell_eV": -0.02}]}, "(+1/0)": {"r²SCAN's_level_as_percent_of_HSE06's_gap": 54, "G₀W₀'s_level_above_its_valence_band_eV": 2.84, "as_percent_of_its_gap": 49, "steps": [{"from_charge": 0, "to_charge": 1, "G₀W₀'s_level_with_the_atoms_held_eV": 1.42, "r²SCAN's_relaxation_energy_eV": 1.42, "change_in_a_larger_supercell_eV": 0.01}]}, "(0/−2)": {"r²SCAN's_level_as_percent_of_HSE06's_gap": 82, "G₀W₀'s_level_above_its_valence_band_eV": 4.42, "as_percent_of_its_gap": 76, "steps": [{"from_charge": 0, "to_charge": -1, "G₀W₀'s_level_with_the_atoms_held_eV": 5.74, "r²SCAN's_relaxation_energy_eV": 0.97, "change_in_a_larger_supercell_eV": -0.13}, {"from_charge": -2, "to_charge": -1, "G₀W₀'s_level_with_the_atoms_held_eV": 3.16, "r²SCAN's_relaxation_energy_eV": 1.04, "change_in_a_larger_supercell_eV": -0.01}]}, "(−2/−4)": {"r²SCAN's_level_as_percent_of_HSE06's_gap": 91, "G₀W₀'s_level_above_its_valence_band_eV": 4.91, "as_percent_of_its_gap": 84, "steps": [{"from_charge": -2, "to_charge": -3, "G₀W₀'s_level_with_the_atoms_held_eV": 6.51, "r²SCAN's_relaxation_energy_eV": 1.13, "change_in_a_larger_supercell_eV": -0.23}, {"from_charge": -4, "to_charge": -3, "G₀W₀'s_level_with_the_atoms_held_eV": 4.05, "r²SCAN's_relaxation_energy_eV": 0.79, "change_in_a_larger_supercell_eV": -0.16}]}}}}, "HSE06": {"method": {"name": "HSE06 supercell at one k-point, with the atoms relaxed from where r²SCAN left them after a search in PBEsol, and corrected for its size, with r²SCAN's changes of energy in a larger supercell of 240 atoms", "program": "Our DFT code, after the semilocal runs in VASP 6.6.1, with our own scripts for the search, the relaxations and the size correction", "known_error": "As it's run here, against 18 measured levels of s and p elements on a site (13 in Si or Ge), this method was 0.08 eV off on average, or 9% of the gap (36% at worst), and mostly too high, where guessing mid-gap is 32% off. That passed our mark. The tests of the method as it's run here weren't blind: the calculation, and our rules for which values count, were refined after results on those cases had been seen, though nothing was fitted to them."}, "values": {"host_band_gap_eV": 5.04, "stable_charges": [2, 0, -2, -4], "further_charges_may_be_stable": true, "transition_levels": [{"charges": "+2/0", "above_valence_band_eV": 2.62, "below_conduction_band_eV": 2.42}, {"charges": "0/-2", "above_valence_band_eV": 3.99, "below_conduction_band_eV": 1.05}, {"charges": "-2/-4", "above_valence_band_eV": 4.38, "below_conduction_band_eV": 0.66}]}}, "DD-RSH-CAM": {"method": {"name": "DD-RSH-CAM supercell at one k-point, with the atoms relaxed from where r²SCAN left them after a search in PBEsol, and corrected for its size, with r²SCAN's changes of energy in a larger supercell of 240 atoms", "program": "Our DFT code, after the semilocal runs in VASP 6.6.1, with our own scripts for the search, the relaxations and the size correction", "known_error": "As it's run here, against 16 measured levels of s and p elements on a site (13 in Si or Ge), this method was 0.10 eV off on average, or 10% of the gap (42% at worst), and mostly too high, where guessing mid-gap is 31% off. That passed our mark. It gave no value for 2 more. The tests of the method as it's run here weren't blind: the calculation, and our rules for which values count, were refined after results on those cases had been seen, though nothing was fitted to them."}, "values": {"host_band_gap_eV": 5.89, "stable_charges": [2, 0, -2, -4], "further_charges_may_be_stable": true, "transition_levels": [{"charges": "+2/0", "above_valence_band_eV": 3.25, "below_conduction_band_eV": 2.64}, {"charges": "0/-2", "above_valence_band_eV": 4.58, "below_conduction_band_eV": 1.32}, {"charges": "-2/-4", "above_valence_band_eV": 4.98, "below_conduction_band_eV": 0.91}]}}}, "formation_energy_from_the_elements_in_mid_gap": {"about": "The guest comes from its element at 0 K, and any atom that it replaces returns to its own, so no compound limits their chemical potentials. The Fermi level is in the middle of HSE06's gap, and each method has its own lowest charge there. The elements have r²SCAN's structures and magnetic orders in each method, but for weak moments and moves worth under 0.05 eV, and any change that r²SCAN found in a larger supercell is added in each. Unless it's noted otherwise, the r²SCAN and rev-vdW-DF2 values are VASP's, shifted by our DFT code's difference from it on single points in r²SCAN. The HSE06 value comes from the same code and supercells as its levels, with no dispersion forces. The rev-vdW-DF2 value comes from single points in VASP on r²SCAN's structures and spins, at each charge within 0.5 eV of the lowest in r²SCAN. HSE06's and rev-vdW-DF2's formation energies haven't been checked against measurements. The charge in mid-gap is +2 in r²SCAN, +2 in HSE06, 0 in rev-vdW-DF2.", "r²SCAN": {"program": "VASP, shifted towards our DFT code", "charge": 2, "energy_eV": 3.46}, "HSE06": {"program": "our DFT code", "charge": 2, "energy_eV": 3.49, "by_charge_with_fermi_level_at_valence_band_top_eV": {"+2": -1.55, "0": 3.69, "−2": 11.68, "−4": 20.44}}, "rev-vdW-DF2": {"program": "VASP, shifted towards our DFT code", "charge": 0, "energy_eV": 3.79}, "agreement": {"on_the_sign": "they agree", "spread_eV": 0.33, "spread_as_percent_of_the_mean_size": 9}}, "explaining_quantities": {"about": "These are for the first supercell, and the charges that came out stable, except those whose energy is only an estimate. Each functional relaxes from the last one's structure, and stops once it's predicted to gain under 8 meV more (16 in r²SCAN, after its first step), so distances may be a few hundredths of an Å off its own minimum, or still the last one's. One k-point can split bonds that should be equal, by as much as 6% for a soft centre in a narrow gap, and so a splitting of that size doesn't show a real distortion. A guest's move off its site may be false too. Orbitals are Kohn–Sham ones at the supercell's one k-point, which misses the band edges, and count from that functional's own valence-band top with no correction for the cell's charge, so they aren't transition levels. The nearest atoms needn't all be bonded.", "host_band_edges_on_r²SCAN's_structure_with_the_mean_potentials_aligned": {"r²SCAN": {"valence_band_top_eV": 0.0, "conduction_band_bottom_eV": 4.35}, "HSE06": {"valence_band_top_eV": -0.65, "conduction_band_bottom_eV": 4.43}}, "host_static_permittivity_in_r²SCAN_principal_values": [8.9, 9.5, 9.6], "r²SCAN": {"moments_and_shares": "within VASP's atomic spheres", "nearest_atoms_of_the_replaced_atom_Å": {"N": [1.63, 1.68, 1.71, 1.71]}, "by_charge": {"+2": {"nearest_atoms_Å": {"N": [1.99, 2.0, 2.0, 2.0]}, "guest_off_its_site_Å": 0.09, "largest_move_of_a_host_atom_Å": 0.32, "the_cell's_moment_μB": 0, "highest_filled_orbital": {"eV": -0.26, "percent_on_the_guest": 0}, "lowest_empty_orbital": {"eV": 3.1, "percent_on_the_guest": 30}}, "+1": {"nearest_atoms_Å": {"N": [2.07, 2.09, 2.13, 2.14]}, "guest_off_its_site_Å": 0.13, "largest_move_of_a_host_atom_Å": 0.49, "the_cell's_moment_μB": 1, "moment_on_the_guest_μB": 0.17, "highest_filled_orbital": {"eV": 2.13, "percent_on_the_guest": 29}, "lowest_empty_orbital": {"eV": 2.98, "percent_on_the_guest": 30}}, "0": {"nearest_atoms_Å": {"N": [2.09, 2.09, 2.09, 2.8]}, "guest_off_its_site_Å": 0.16, "largest_move_of_a_host_atom_Å": 1.24, "the_cell's_moment_μB": 0, "highest_filled_orbital": {"eV": 1.25, "percent_on_the_guest": 24}, "lowest_empty_orbital": {"eV": 4.28, "percent_on_the_guest": 40}}, "-2": {"nearest_atoms_Å": {"N": [2.14, 2.15, 2.79], "Al": [2.84]}, "guest_off_its_site_Å": 0.24, "largest_move_of_a_host_atom_Å": 1.29, "the_cell's_moment_μB": 0, "highest_filled_orbital": {"eV": 2.23, "percent_on_the_guest": 42}, "lowest_empty_orbital": {"eV": 4.32, "percent_on_the_guest": 37}}, "-4": {"nearest_atoms_Å": {"N": [2.15, 2.99], "Al": [2.99, 3.02]}, "guest_off_its_site_Å": 0.09, "largest_move_of_a_host_atom_Å": 1.38, "the_cell's_moment_μB": 0, "highest_filled_orbital": {"eV": 2.32, "percent_on_the_guest": 43}, "lowest_empty_orbital": {"eV": 4.59, "percent_on_the_guest": 29}}}}, "HSE06": {"moments_and_shares": "Hirshfeld's and Voronoi's, in our DFT code", "nearest_atoms_of_the_replaced_atom_Å": {"N": [1.63, 1.68, 1.71, 1.71]}, "by_charge": {"+2": {"nearest_atoms_Å": {"N": [1.97, 1.98, 1.98, 1.98]}, "guest_off_its_site_Å": 0.09, "largest_move_of_a_host_atom_Å": 0.3, "the_cell's_moment_μB": 0, "highest_filled_orbital": {"eV": -0.28, "percent_on_the_guest": 0}, "lowest_empty_orbital": {"eV": 4.22, "percent_on_the_guest": 24}}, "0": {"nearest_atoms_Å": {"N": [2.07, 2.08, 2.08, 2.86]}, "guest_off_its_site_Å": 0.13, "largest_move_of_a_host_atom_Å": 1.27, "the_cell's_moment_μB": 0, "highest_filled_orbital": {"eV": 1.33, "percent_on_the_guest": 22}, "lowest_empty_orbital": {"eV": 5.09, "percent_on_the_guest": 29}}, "-2": {"nearest_atoms_Å": {"N": [2.12, 2.14, 2.82], "Al": [2.85]}, "guest_off_its_site_Å": 0.24, "largest_move_of_a_host_atom_Å": 1.3, "the_cell's_moment_μB": 0, "highest_filled_orbital": {"eV": 2.37, "percent_on_the_guest": 38}, "lowest_empty_orbital": {"eV": 5.07, "percent_on_the_guest": 29}}, "-4": {"nearest_atoms_Å": {"N": [2.12], "Al": [2.98, 3.0, 3.0]}, "guest_off_its_site_Å": 0.12, "largest_move_of_a_host_atom_Å": 1.4, "the_cell's_moment_μB": 0, "highest_filled_orbital": {"eV": 2.5, "percent_on_the_guest": 39}, "lowest_empty_orbital": {"eV": 5.35, "percent_on_the_guest": 23}}}}, "DD-RSH-CAM": {"moments_and_shares": "Hirshfeld's and Voronoi's, in our DFT code", "nearest_atoms_of_the_replaced_atom_Å": {"N": [1.63, 1.68, 1.71, 1.71]}, "by_charge": {"+2": {"nearest_atoms_Å": {"N": [1.97, 1.98, 1.98, 1.99]}, "guest_off_its_site_Å": 0.08, "largest_move_of_a_host_atom_Å": 0.31, "the_cell's_moment_μB": 0, "highest_filled_orbital": {"eV": -0.29, "percent_on_the_guest": 0}, "lowest_empty_orbital": {"eV": 5.18, "percent_on_the_guest": 24}}, "0": {"nearest_atoms_Å": {"N": [2.06, 2.07, 2.07, 2.88]}, "guest_off_its_site_Å": 0.11, "largest_move_of_a_host_atom_Å": 1.26, "the_cell's_moment_μB": 0, "highest_filled_orbital": {"eV": 1.49, "percent_on_the_guest": 23}, "lowest_empty_orbital": {"eV": 6.05, "percent_on_the_guest": 28}}, "-2": {"nearest_atoms_Å": {"N": [2.11, 2.13, 2.83], "Al": [2.86]}, "guest_off_its_site_Å": 0.24, "largest_move_of_a_host_atom_Å": 1.29, "the_cell's_moment_μB": 0, "highest_filled_orbital": {"eV": 2.58, "percent_on_the_guest": 38}, "lowest_empty_orbital": {"eV": 6.0, "percent_on_the_guest": 28}}, "-4": {"nearest_atoms_Å": {"N": [2.13], "Al": [2.98, 3.01, 3.01]}, "guest_off_its_site_Å": 0.11, "largest_move_of_a_host_atom_Å": 1.39, "the_cell's_moment_μB": 0, "highest_filled_orbital": {"eV": 2.72, "percent_on_the_guest": 40}, "lowest_empty_orbital": {"eV": 6.25, "percent_on_the_guest": 23}}}}}, "structure": {"host": {"relaxed_in": "r²SCAN", "relaxed_by": "our DFT code", "cell": {"a": 9.766, "b": 6.092, "c": 7.183, "beta": 132.7}, "sites": [["Al", "2a", 0, 0, 0], ["Al", "2a", 0.0951, 0, 0.6771], ["Al", "2a", 0.5158, 0, 0.004], ["Al", "4b", 0.2637, 0.2519, 0.5113], ["Al", "4b", 0.3422, 0.2447, 0.1726], ["B", "2a", 0.5887, 0, 0.6741], ["N", "2a", 0.3234, 0, 0.0039], ["N", "2a", 0.4203, 0, 0.671], ["N", "2a", 0.7938, 0, 0.9766], ["N", "2a", 0.9055, 0, 0.6749], ["N", "4b", 0.0727, 0.2707, 0.5221], ["N", "4b", 0.1504, 0.2458, 0.1743]], "starting_structure": "an ordered model of a disordered alloy, made by putting other elements into a structure from the Materials Project or the Crystallography Open Database and relaxing it with the learned potential PET-OMat"}, "defect_in_r²SCAN": {"supercell_vectors_Å": [[9.766, 0.0, 0.005], [4.883, -9.137, 0.003], [-0.018, 0.0, -10.558]], "the_16_nearest_atoms_from_the_guest_by_charge_Å": {"+2": [["N", 0.54, 0.0, 1.91], ["N", 0.61, -1.66, -0.93], ["N", 0.61, 1.66, -0.93], ["N", -2.0, 0.0, 0.01], ["N", 2.89, 0.0, 0.03], ["Al", 2.46, 0.0, 1.84], ["Al", -2.53, 0.0, 1.84], ["Al", 2.55, -1.59, -0.88], ["Al", 2.55, 1.59, -0.88], ["Al", -0.06, 1.56, -2.75], ["Al", -0.06, -1.56, -2.75], ["Al", -2.59, -1.59, -0.88], ["Al", -2.59, 1.6, -0.88], ["Al", -0.05, -3.17, 0.04], ["Al", -0.05, 3.18, 0.04], ["Al", -0.06, -1.62, 2.77]], "+1": [["N", 0.52, 0.0, 2.01], ["N", -2.09, 0.0, 0.07], ["N", 0.64, 1.81, -0.94], ["N", 0.64, -1.81, -0.94], ["N", 2.88, 0.0, 0.07], ["Al", 2.41, 0.0, 1.89], ["Al", 2.52, -1.6, -0.84], ["Al", 2.52, 1.6, -0.84], ["Al", -0.07, -1.58, -2.67], ["Al", -0.07, 1.58, -2.67], ["Al", -2.61, -1.58, -0.81], ["Al", -2.61, 1.58, -0.81], ["Al", -2.55, 0.0, 1.89], ["Al", -0.07, 3.19, 0.09], ["Al", -0.07, -3.19, 0.09], ["Al", -0.07, -1.61, 2.81]], "0": [["N", -2.08, 0.16, 0.12], ["N", 0.53, 0.14, 2.01], ["N", 0.6, 1.82, -0.83], ["N", 0.93, -2.33, -1.26], ["N", 2.89, 0.03, 0.08], ["Al", -2.54, -1.47, -0.77], ["Al", 0.01, -1.56, -2.65], ["Al", 2.42, 0.08, 1.9], ["Al", -0.03, 1.65, -2.61], ["Al", 2.5, 1.65, -0.79], ["Al", 2.55, -1.6, -0.86], ["Al", 0.0, -3.16, 0.06], ["Al", -0.03, -1.5, 2.8], ["Al", -2.53, 0.11, 1.92], ["Al", -2.6, 1.71, -0.77], ["Al", -0.06, 3.28, 0.13]], "-2": [["N", -2.12, 0.12, 0.2], ["N", 0.69, 1.88, -0.79], ["N", 1.03, -2.37, -1.06], ["Al", 0.06, -1.5, -2.41], ["N", 2.94, 0.01, 0.28], ["Al", 0.03, 1.57, -2.53], ["Al", -2.49, -1.5, -0.67], ["Al", 2.55, 1.61, -0.65], ["Al", -2.56, 1.68, -0.67], ["Al", -2.42, 0.07, 2.02], ["Al", 2.63, -1.61, -0.69], ["Al", 0.07, -3.18, 0.22], ["N", 0.85, 0.05, 3.08], ["Al", 0.01, 3.23, 0.25], ["Al", 2.43, 0.04, 2.15], ["N", -1.87, -1.47, -2.42]], "-4": [["N", -2.15, -0.01, 0.0], ["Al", -2.38, -0.01, 1.81], ["N", 2.99, 0.0, 0.06], ["Al", -2.42, 1.59, -0.86], ["Al", -2.42, -1.6, -0.86], ["N", 1.11, -2.46, -1.38], ["N", 1.12, 2.46, -1.39], ["Al", 0.16, 1.54, -2.69], ["Al", 0.16, -1.56, -2.68], ["N", 0.98, -0.01, 2.95], ["Al", 0.13, 3.12, -0.01], ["Al", 0.13, -3.14, -0.01], ["Al", 0.13, 1.59, 2.72], ["Al", 0.13, -1.6, 2.72], ["Al", 2.53, -0.01, 1.94], ["Al", 2.66, 1.62, -0.91]]}}}, "notes": {"on all the methods": ["Charges from +2 to −4 were calculated, in a supercell of 96 atoms whose images lie 9.8 Å apart. There, at one mean-value k-point, away from Γ, VASP relaxed 116 defect structures with PBEsol, and then, with r²SCAN, the best at each charge that the defect held. A relaxation stops, often at its first step in the second functional, once it is predicted to gain under 4 meV more in the first or 8 meV in the second (16 after its first step), and that gain is counted. One that runs out of steps may have up to 50 meV left. The size correction (after Kumagai and Oba) uses a static permittivity of 8.9 to 9.6 by axis. Of the structures in PBEsol, 68 began from random distortions, at charges of +2, +1, 0, −1, −2, −3 and −4. Where PBEsol left other forms near the best there, the lowest few were relaxed in r²SCAN too. Last, 14 in PBEsol began from the best structure of a nearby charge. That stage found no clearly lower state that is counted. Since the first supercell's size can decide between close structures, one more of them, at a charge of −2, was relaxed in r²SCAN in a larger one too. No clearly lower state came of that.", "Only the nearest neighbours are listed, so longer bonds may be left out.", "Every value leaves out spin–orbit coupling, which in r²SCAN hardly changes the host's gap.", "The host was relaxed with its symmetry kept. On a coarser k-mesh that both codes took, VASP's gap with the supercell's PAW files differs from our DFT code's in HSE06 by −0.005 eV (−0.1%), and in DD-RSH-CAM by −0.019 eV (−0.3%).", "DD-RSH-CAM's share of exact exchange comes from the electronic permittivity in r²SCAN, and wasn't made self-consistent. Fitted to the screening in the random-phase approximation on r²SCAN's bands, its inverse range is 1.45 Å⁻¹.", "The search can still miss a lower structure. In 91 settled defects of a random sample, twelve further random starting structures at each charge that they held lowered the least energy at some Fermi level by over 0.1 eV in 11, in r²SCAN's first supercell. The median of those falls was 0.4 eV (17% of the gap), and the largest 1.9 eV. Counting unstable charges too, 27 of 424 states fell by over 0.1 eV. This record's values include no such further random structures.", "To scale any error here, 0.1 eV is 2% of this crystal's gap in HSE06. The tests and other runs of ours that the methods' notes cite mostly used earlier builds of the programs."], "on r²SCAN": ["Aligned by the mean electrostatic potential, HSE06's valence-band top lies 0.65 eV below r²SCAN's, and its conduction-band bottom 0.08 eV above r²SCAN's, whose gap is 4.35 eV with the supercell's settings. Unless it is said below, a deep level stays put while those edges move, so its depth changes by that edge's shift.", "With r²SCAN, VASP also relaxed the states that are stable or nearly so in a larger supercell, of 240 atoms whose images lie 14.4 Å apart, and corrected them likewise. That changed their energies by −0.08 eV at +2, −0.10 eV at +1, −0.09 eV at 0, −0.22 eV at −1, −0.23 eV at −2, −0.46 eV at −3 and −0.61 eV at −4. The results include those changes, while the structures and the relaxation that follows a capture are the first cell's. Any other charge takes the change of the nearest one that was repeated. Counting from the valence-band top, the first cell alone gave (+2/+1) at 2.70 eV; (+1/0) at 2.73 eV; (0/−2) at 4.23 eV; (−2/−4) at 4.80 eV. A still larger cell might move (−2/−4) by up to as much again, either way.", "The level (0/−2) takes more than one electron at once (negative U), and there the charge −1 lies 0.14 eV higher. The level (−2/−4) takes more than one electron at once (negative U), and there the charge −3 lies 0.18 eV higher.", "At a charge of +2, it has 4 N at 2.00 Å, where B had 4 N at 1.63 to 1.71 Å. At a charge of +1, with one unpaired electron and 88% of the atoms' spin on one Sb and four N, it has 4 N at 2.07 to 2.14 Å, where B had 4 N at 1.63 to 1.71 Å. At a charge of 0, it has 3 N at 2.09 Å, where B had 4 N at 1.63 to 1.71 Å (of which 1 N is now 2.80 Å away), and one N atom has moved 1.2 Å away from the defect's site. At a charge of −2, it has 2 N at 2.14 Å, where B had 4 N at 1.63 to 1.71 Å (of which 2 N are now 2.79 to 3.20 Å away), and 2 N atoms have moved 1.2 to 1.3 Å away from the defect's site. At a charge of −4, it has 1 N at 2.15 Å, where B had 4 N at 1.63 to 1.71 Å (of which 3 N are now 3.04 to 3.11 Å away), and 3 N atoms have moved 1.3 to 1.4 Å away from the defect's site.", "These energies put the crystal 135 meV per atom above its competing phases of other formulas, so it is taken as level with them, which narrows the chemical potentials' range or fixes them.", "Of that relaxation, 0.22 eV is the correction for the cell's size, mostly for the ions' polarisation beyond it. The motion and its forces are only those within the cell. By the forces that set off that motion, the phonons' mean energy is 77 meV, and so the Huang–Rhys factor is 12. That makes the band 0.64 eV wide at half its height in the cold, and 0.67 eV at 300 K. The two states' parabolas cross 0.80 eV up, which is the classical barrier to capture without light. Any error in HSE06's gap passes into these energies. Stiff modes rule the phonons' mean energy, so the Huang–Rhys factor is a lower bound. In our tests of an earlier version of this method in GaN, emission peaks were 0.15 to 0.9 eV too low, or 4 to 26% of its gap.", "The search stops at a charge of −4, though the defect may have room for more electrons. So a level may be missing, and the formation energy too high where the Fermi level is high.", "N₂ is taken as no richer than at 1000 K and 1 bar, and all else is at 0 K. With the Fermi level less than 1.67 eV above the valence-band top, or less than 0.18 eV below the conduction-band bottom, its energy is below zero, so it would form until it had pushed the Fermi level back. No growth is in equilibrium with so unstable a crystal. ", "The supercell's shape and volume were held, and the strain around this Sb reaches its images, so the formation energies may be too high or too low.", "The charge +1 is stable by only 0.03 eV, which is within this method's error, so it may not be stable at all. HSE06 often makes so wide a gap too narrow, by a few tenths of an eV or, in the widest, by over 2 eV, so levels may lie further from one edge or both than is given, and one just inside the true gap may be missed. The edges' error also passes into the formation energies of charged states, and of those with a shallow or localised carrier.", "The chemical potentials rest on energies at 0 K in r²SCAN, by our DFT code, of the elements, the host and any competing phases, each relaxed within its symmetry and searched for lower magnetic states in small cells. Those phases were picked from lists of known and predicted crystals by earlier calculations and learned potentials' estimates, so one may have been missed. Unmeasured cells that seem to be only the host with a little of the guest weren't counted."], "on HSE06": ["Our DFT code then relaxed the perfect cell and seven of the defect's structures in HSE06, on the same lattice. The perfect cell's atoms moved by up to 0.01 Å, which gained 0.01 eV, and the defect's structures were given the same moves beforehand. The valence-band top and the gap of 5.04 eV are HSE06's by our DFT code for the crystal's own cell, whose atoms were relaxed likewise, but on a k-mesh and with its symmetry kept. That narrowed the gap by 0.04 eV.", "At each structure's end our DFT code searched for a lower electronic state, with the net spin free. The atoms were held in that search, so it can miss a state that is lower only once they have moved. For the states that count it found none more than 0.03 eV lower.", "With r²SCAN, VASP also relaxed the states that are stable or nearly so in a larger supercell, of 240 atoms whose images lie 14.4 Å apart, and corrected them likewise. That changed their energies by −0.08 eV at +2, −0.10 eV at +1, −0.09 eV at 0, −0.22 eV at −1, −0.23 eV at −2, −0.46 eV at −3 and −0.61 eV at −4. HSE06 wasn't run in that cell, and its energies at those charges are given the same changes. A still larger cell might move a level by up to as much again, either way. Any other charge takes the change of the nearest one that was repeated.", "As the Fermi level rises through the gap, the defect's charge goes from +2 to 0, then −2, then −4. (+2/0) lies 2.62 eV above the valence-band top and 2.42 eV below the conduction-band bottom. It takes more than one electron at once (negative U), and there the charge +1 lies 0.12 eV higher. (0/−2) lies 3.99 eV above the valence-band top and 1.05 eV below the conduction-band bottom. It takes more than one electron at once (negative U), and there the charge −1 lies 0.23 eV higher. (−2/−4) lies 4.38 eV above the valence-band top and 0.66 eV below the conduction-band bottom. It takes more than one electron at once (negative U), and there the charge −3 lies 0.24 eV higher.", "At a charge of +2, it has 4 N at 1.98 Å, where B had 4 N at 1.63 to 1.71 Å. At a charge of 0, it has 3 N at 2.08 Å, where B had 4 N at 1.63 to 1.71 Å (of which 1 N is now 2.86 Å away), and one N atom has moved 1.3 Å away from the defect's site. At a charge of −2, it has 2 N at 2.13 Å, where B had 4 N at 1.63 to 1.71 Å (of which 2 N are now 2.82 to 3.21 Å away), and 2 N atoms have moved 1.2 to 1.3 Å away from the defect's site. At a charge of −4, it has 1 N at 2.12 Å, where B had 4 N at 1.63 to 1.71 Å (of which 3 N are now 3.05 to 3.14 Å away), and 3 N atoms have moved 1.3 to 1.4 Å away from the defect's site.", "The defect's own relaxation in HSE06 gained 0.01 eV at +2, 0.02 eV at +1, 0.02 eV at 0, 0.02 eV at −1, 0.01 eV at −2, 0.01 eV at −3 and 0.01 eV at −4.", "The following capture's numbers are only for information, and aren't settled, since one of its two states isn't counted as stable. At a charge of +1 the defect can capture an electron from the conduction-band bottom, which frees 2.54 eV. The atoms then move, by 3.5 amu^½ Å in mass-weighted distance, and give 1.25 eV to phonons, so the emission peaks at 1.29 eV. Of that relaxation, 0.23 eV is the correction for the cell's size, mostly for the ions' polarisation beyond it. The motion and its forces are only those within the cell. Any error in HSE06's gap passes into these energies. So this capture's relaxation probably includes a step from one well to another, which one pair of parabolas doesn't describe, and no phonon energy, Huang–Rhys factor, barrier or width is given. This capture is at the level (+1/0), 2.50 eV above the valence-band top and 2.54 eV below the conduction-band bottom. That isn't among the levels above, since the state at a charge of +1 misses being stable by 0.12 eV where it comes nearest. In that state, with one unpaired electron and 70% of the atoms' spin on one Sb and three N, it has 4 N at 2.07 to 2.15 Å, where B had 4 N at 1.63 to 1.71 Å.", "The search stops at a charge of −4, though the defect may have room for more electrons. So a level may be missing where the Fermi level is high.", "HSE06 often makes so wide a gap too narrow, by a few tenths of an eV or, in the widest, by over 2 eV, so levels may lie further from one edge or both than is given, and one just inside the true gap may be missed."], "on DD-RSH-CAM": ["Our DFT code then relaxed the perfect cell and seven of the defect's structures in DD-RSH-CAM, on the same lattice. The perfect cell's atoms hardly moved. The valence-band top and the gap of 5.89 eV are DD-RSH-CAM's by our DFT code for the crystal's own cell, whose atoms were relaxed likewise, but on a k-mesh and with its symmetry kept. That hardly changed the gap. DD-RSH-CAM's share of exact exchange falls from 100% at short range to 23% at long range, which is the inverse of the crystal's electronic permittivity, and is half way between at 0.3 Å.", "At each structure's end our DFT code searched for a lower electronic state, with the net spin free. The atoms were held in that search, so it can miss a state that is lower only once they have moved. For the states that count it found none more than 0.03 eV lower.", "With r²SCAN, VASP also relaxed the states that are stable or nearly so in a larger supercell, of 240 atoms whose images lie 14.4 Å apart, and corrected them likewise. That changed their energies by −0.08 eV at +2, −0.10 eV at +1, −0.09 eV at 0, −0.22 eV at −1, −0.23 eV at −2, −0.46 eV at −3 and −0.61 eV at −4. DD-RSH-CAM wasn't run in that cell, and its energies at those charges are given the same changes. A still larger cell might move a level by up to as much again, either way. Any other charge takes the change of the nearest one that was repeated.", "As the Fermi level rises through the gap, the defect's charge goes from +2 to 0, then −2, then −4. (+2/0) lies 3.25 eV above the valence-band top and 2.64 eV below the conduction-band bottom. It takes more than one electron at once (negative U), and there the charge +1 lies 0.12 eV higher. (0/−2) lies 4.58 eV above the valence-band top and 1.32 eV below the conduction-band bottom. It takes more than one electron at once (negative U), and there the charge −1 lies 0.24 eV higher. (−2/−4) lies 4.98 eV above the valence-band top and 0.91 eV below the conduction-band bottom. It takes more than one electron at once (negative U), and there the charge −3 lies 0.22 eV higher.", "That puts (+2/+1) 2.40 eV, (+1/0) 2.34 eV, (0/−2) 0.92 eV and (−2/−4) 0.48 eV below HSE06's conduction-band bottom.", "At a charge of +2, it has 4 N at 1.98 Å, where B had 4 N at 1.63 to 1.71 Å. At a charge of 0, it has 3 N at 2.07 Å, where B had 4 N at 1.63 to 1.71 Å (of which 1 N is now 2.88 Å away), and one N atom has moved 1.3 Å away from the defect's site. At a charge of −2, it has 2 N at 2.12 Å, where B had 4 N at 1.63 to 1.71 Å (of which 2 N are now 2.83 to 3.21 Å away), and 2 N atoms have moved 1.2 to 1.3 Å away from the defect's site. At a charge of −4, it has 1 N at 2.13 Å, where B had 4 N at 1.63 to 1.71 Å (of which 3 N are now 3.04 to 3.13 Å away), and 3 N atoms have moved 1.3 to 1.4 Å away from the defect's site.", "The defect's own relaxation in DD-RSH-CAM gained 0.01 eV at +2, 0.02 eV at +1, 0.03 eV at 0, 0.02 eV at −1, 0.02 eV at −2, 0.02 eV at −3 and 0.02 eV at −4.", "The following capture's numbers are only for information, and aren't settled, since one of its two states isn't counted as stable. At a charge of 0 the defect can capture a hole from the valence-band top, which frees 3.13 eV. The atoms then move, by 3.4 amu^½ Å in mass-weighted distance, and give 1.45 eV to phonons, so the emission peaks at 1.68 eV. Of that relaxation, 0.24 eV is the correction for the cell's size, mostly for the ions' polarisation beyond it. The motion and its forces are only those within the cell. By the forces that set off that motion, the phonons' mean energy is 54 meV, and so the Huang–Rhys factor is 27. That makes the band 0.66 eV wide at half its height in the cold, and 0.75 eV at 300 K. The two states' parabolas cross 0.48 eV up, which is the classical barrier to capture without light. Any error in DD-RSH-CAM's gap passes into these energies. This capture is at the level (+1/0), 3.13 eV above the valence-band top and 2.76 eV below the conduction-band bottom. That isn't among the levels above, since the state at a charge of +1 misses being stable by 0.12 eV where it comes nearest. In that state, with one unpaired electron and 73% of the atoms' spin on three N and one Sb, it has 4 N at 2.06 to 2.15 Å, where B had 4 N at 1.63 to 1.71 Å.", "The search stops at a charge of −4, though the defect may have room for more electrons. So a level may be missing where the Fermi level is high."]}, "run_times": ["HSE06 single point, with a search for lower states, in our DFT code, 2 runs (96 atoms): 129 to 156 s each on 8 vCPUs (AMD EPYC, Intel Xeon).", "HSE06 relaxation, with a search for lower states, in our DFT code, 8 runs (96 atoms): 151 to 1,441 s each on 8 vCPUs (AMD EPYC, Intel Xeon).", "HSE06 band edges of the host in our DFT code (16 atoms): 18 s on 16 vCPUs (AMD EPYC).", "HSE06 relaxation of the host's own cell in our DFT code (16 atoms): 50 s on 8 vCPUs (AMD EPYC).", "HSE06 band edges of the host in our DFT code (16 atoms): 128 s on 8 vCPUs (Intel Xeon).", "DD-RSH-CAM single point, with a search for lower states, in our DFT code, 2 runs (96 atoms): 243 to 439 s each on 8 vCPUs (AMD EPYC, Intel Xeon).", "DD-RSH-CAM relaxation, with a search for lower states, in our DFT code, 8 runs (96 atoms): 151 to 2,369 s each on 8 vCPUs (AMD EPYC, Intel Xeon).", "DD-RSH-CAM band edges of the host in our DFT code (16 atoms): 27 s on 16 vCPUs (AMD EPYC).", "DD-RSH-CAM relaxation of the host's own cell in our DFT code (16 atoms): 93 s on 8 vCPUs (AMD EPYC).", "DD-RSH-CAM band edges of the host in our DFT code (16 atoms): 83 s on 8 vCPUs (AMD EPYC).", "HSE06 single point of a reference in our DFT code, 2 runs (2 to 12 atoms): 19 to 39 s each on 8 vCPUs (AMD EPYC).", "r²SCAN single point, with a search for lower states, in our DFT code, 6 runs (96 atoms): 30 to 151 s each on 8 vCPUs (AMD EPYC, Intel Xeon).", "r²SCAN single point of a reference in our DFT code, 2 runs (2 to 12 atoms): 3 to 6 s each on 8 vCPUs (AMD EPYC).", "G₀W₀ of the host in our DFT code (16 atoms): 20 s on 16 vCPUs (AMD EPYC).", "G₀W₀ of a doped supercell in our DFT code, 4 runs (96 atoms): 57 to 268 s each on 16 vCPUs (AMD EPYC)."]}